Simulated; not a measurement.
{"formula": "LaNiRhGaP", "space_group": "P4/nmm", "property": "orbital make-up of the electronic states", "method": {"name": "r²SCAN, with Löwdin's projections of the states", "program": "our DFT code", "known_error": "In our tests on 61 crystals, our DFT code and VASP agreed within 0.05 eV on a centre and 1 point on a share nine times in ten, but another choice of orbitals often changes a share by 10 to 60% of itself, and typically moves a centre by 0.1 eV, or by 0.3 for an early metal's d and 0.7 for a metal's p."}, "notes": ["Our DFT code projects the states on free atoms' orbitals, made orthogonal by Löwdin's method, and our own script averages over energy, so counts and shares are approximate.", "A shell's centre is the mean energy of the middle 80% of its filled states, over all its element's atoms, and its marks are the means around their 10% and 90% points. Its count includes its share of the bonds, so a formally empty shell has one too.", "Energies are from the Fermi level, and states are counted down to −12 eV, or −17 for La 5d, Ga 4s, Ga 4p and P 3p. A shell may have gaps between its marks, so its centre is a mean and needn't be a level. Weight in a distant band can pull a mark far out, and the centre too.", "Densities of states are of both spins, and are converged to about 5%, except beside narrow peaks and in dips. Those at the Fermi level are averaged over about 0.1 eV, so beside a steep edge they take in its tail.", "The rest of the states lies in shells that aren't named, such as most elements' outer s, or in no orbital, as between the atoms. Most metals' empty p shells aren't projected on, so their neighbours' counts and shares take in part of that weight.", "The d shell of La is wide enough to take in part of the neighbours' states, so its weight in the filled states and at the Fermi level can be too high.", "The f shell of La is empty in the free atom, so its count is mixed in from other states, and its weight in the filled states and at the Fermi level depends much on the projection."], "structure": {"origin_choice": 2, "cell": {"a": 4.106, "c": 10.092}, "sites": [["La", "2c", 0.25, 0.25, 0.2311], ["Ni", "2a", 0.75, 0.25, 0], ["Rh", "2c", 0.25, 0.25, 0.6467], ["Ga", "2b", 0.75, 0.25, 0.5], ["P", "2c", 0.25, 0.25, 0.8863]], "relaxed_in": "r²SCAN", "starting_structure": "a calculated one from the Open Quantum Materials Database"}, "values": {"filled_shells": {"La 5d": {"electrons_per_atom": 2.2, "centre_eV": -2.94, "lower_mark_eV": null, "upper_mark_eV": -0.3}, "La 4f": {"electrons_per_atom": 0.2, "centre_eV": -1.99, "lower_mark_eV": -5.1, "upper_mark_eV": -0.2}, "Ni 3d": {"electrons_per_atom": 8.9, "centre_eV": -1.91, "lower_mark_eV": -3.8, "upper_mark_eV": -0.5}, "Rh 4d": {"electrons_per_atom": 8.4, "centre_eV": -2.57, "lower_mark_eV": -4.6, "upper_mark_eV": -1.2}, "Ga 4s": {"electrons_per_atom": 1.1, "centre_eV": -6.85, "lower_mark_eV": -9.0, "upper_mark_eV": -2.5}, "Ga 4p": {"electrons_per_atom": 2.0, "centre_eV": -3.4, "lower_mark_eV": null, "upper_mark_eV": -0.4}, "P 3p": {"electrons_per_atom": 3.8, "centre_eV": -4.2, "lower_mark_eV": -5.7, "upper_mark_eV": -1.1}}, "states_at_the_fermi_level_per_eV_per_atom": 0.78, "mean_states_per_eV_per_atom_in_ranges_from_the_fermi_level": {"−1.5 to 0 eV": 0.76, "−0.3 to 0 eV": 0.9, "0 to 0.3 eV": 0.59, "0 to 1.5 eV": 0.42}, "shares_at_the_fermi_level_percent": {"Ni 3d": 27, "La 5d": 19, "Rh 4d": 16, "Ga 4p": 14, "P 3p": 13, "La 4f": 3, "Ga 4s": 2, "the rest": 6}, "states_at_the_fermi_level_per_eV_per_atom_of_its_element": {"La 5d": 0.74, "La 4f": 0.12, "Ni 3d": 1.04, "Rh 4d": 0.61, "Ga 4s": 0.074, "Ga 4p": 0.55, "P 3p": 0.52}}, "ground_state": {"method": "r²SCAN", "program": "our DFT code", "energy_above_hull_meV_per_atom": 74, "magnetic_order": "none"}, "notes_on_the_results": {"notes": ["Part of La 5d lies far down, among the s bands, which pull its lower mark down to −8.4 eV, so that isn't given as a value.", "Part of Ga 4p lies far down, among the s bands, which pull its lower mark down to −7.9 eV, so that isn't given as a value.", "Within 1.5 eV of the Fermi level the density of states, per eV and atom and averaged over about 0.1 eV, is highest (1.36) at the lower end of that range. Within 1.5 eV of the Fermi level it is lowest (0.35) at +1.15 eV."]}, "run_times": {"this_property": ["Our DFT code, r²SCAN single point with density of states (10 atoms, 324 k-points, 1,792-point k-mesh for the density of states): 18 s on 16 vCPUs (Intel Xeon)."]}}